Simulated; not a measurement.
{"material": "amorphous Ta₇₈Hf₁₇Si₅ oxide", "nominal_atomic_percent": {"Hf": 5.01, "O": 70.5, "Si": 1.47, "Ta": 23.01}, "how_its_cells_were_made": "The learned potential PET-MAD-S 1.6 cooled 6 melts of about 100 atoms (starting temperature 4100 to 4500 K) at 91 to 99 K/ps, with its pressure corrected to DFT's, to 45% of their starting temperature, and then to 300 K in a few ps. VASP, in r²SCAN+rVV10 without spin, then relaxed each glass's atoms and volume at 0 K. Springs kept the hot anions from pairing. So fast a quench leaves more disorder than a real glass has, and the composition may really crystallise or unmix.", "cell": "Number 6 of 6. One cell's values scatter about the glass's.", "atoms_in_the_cell": {"Hf": 5, "O": 69, "Si": 2, "Ta": 22}, "structure": {"method": "A learned potential's quench, last relaxed in r²SCAN+rVV10 by our DFT code.", "cubic_cell_side_angstrom": 11.075, "positions_angstrom": {"Hf": [[1.42, 5.84, 4.93], [2.38, 1.09, 1.12], [10.83, 6.73, 1.84], [0.27, 3.37, 2.81], [6.55, 6.1, 8.53]], "O": [[5.72, 0.84, 3.09], [1.32, 0.99, 2.92], [3.38, 2.89, 7.88], [8.09, 0.85, 4.35], [0.99, 2.96, 4.69], [4.23, 8.13, 0.78], [3.16, 4.67, 9.92], [9.69, 4.6, 2.2], [5.62, 3.96, 3.1], [7.76, 3.78, 4.55], [3.01, 4.51, 4.33], [3.32, 9.39, 6.93], [7.03, 9.26, 3.83], [2.39, 10.16, 1.06], [5.73, 0.11, 5.97], [1.38, 9.99, 4.96], [8.11, 1.26, 8.91], [5.31, 3.15, 0.17], [7.77, 5.13, 7.02], [0.11, 7.49, 3.82], [2.83, 2.19, 10.44], [8.31, 10.84, 6.7], [9.43, 6.67, 0.35], [1.22, 3.0, 1.12], [0.85, 5.3, 3.01], [9.64, 9.76, 4.67], [8.43, 6.62, 8.95], [1.93, 4.77, 6.56], [3.14, 7.02, 4.13], [10.7, 0.67, 8.52], [3.91, 9.99, 9.96], [9.91, 2.04, 2.97], [5.64, 4.31, 8.37], [10.24, 8.2, 6.89], [0.43, 3.16, 9.18], [1.63, 7.68, 5.93], [6.88, 10.48, 0.03], [7.51, 2.54, 2.16], [7.06, 8.13, 1.1], [5.47, 7.51, 7.73], [5.79, 5.77, 5.16], [4.14, 5.6, 1.69], [9.0, 3.87, 9.87], [10.73, 5.91, 8.38], [2.65, 1.35, 5.77], [5.45, 1.51, 9.1], [8.52, 0.03, 1.94], [3.75, 10.15, 3.94], [10.48, 5.75, 5.66], [0.49, 0.67, 0.16], [5.78, 6.37, 10.29], [1.32, 7.55, 0.96], [0.4, 5.21, 11.04], [4.51, 0.74, 0.8], [3.2, 7.73, 9.37], [1.22, 9.38, 9.75], [6.97, 5.34, 1.33], [7.91, 7.48, 6.13], [5.58, 7.06, 3.04], [5.91, 10.16, 8.5], [9.4, 9.7, 10.54], [8.02, 6.3, 3.63], [9.56, 3.01, 7.07], [4.8, 3.45, 5.74], [9.77, 8.53, 1.98], [10.52, 0.83, 5.6], [5.11, 8.5, 5.23], [3.5, 2.45, 2.35], [6.88, 2.3, 6.8]], "Si": [[9.11, 0.07, 5.34], [8.47, 1.37, 2.83]], "Ta": [[5.62, 10.48, 4.29], [9.7, 2.39, 8.67], [9.82, 5.55, 10.01], [5.62, 6.86, 1.01], [8.44, 9.42, 1.09], [3.2, 8.72, 5.11], [2.95, 3.28, 6.07], [4.44, 3.29, 9.45], [6.64, 3.98, 5.98], [6.87, 0.61, 7.61], [11.07, 8.65, 5.24], [1.13, 0.99, 4.75], [5.27, 2.4, 1.95], [7.89, 4.57, 2.71], [10.96, 10.61, 9.97], [4.31, 8.81, 8.38], [5.38, 0.04, 10.36], [6.84, 7.44, 4.61], [1.59, 3.76, 10.46], [4.43, 5.49, 3.51], [9.46, 6.44, 7.01], [2.54, 8.63, 0.03]]}}, "density": {"method": "The volume that VASP's r²SCAN+rVV10 gave after the learned potential's quench.", "known_error": "It was 4% from the measured density (root mean square) in 45 oxide glasses and dense films.", "g_per_cm3": 7.37}, "thermal_conductivity": {"method": "Calculated by the harmonic theory of Allen and Feldman, in r²SCAN+rVV10 without spin, by our plane-wave PAW DFT code. That relaxed the cell's atoms again at its volume, to 0.003 eV/Å, and found its force constants by perturbation theory, at 500 eV and Γ. They were interpolated to 4×4×4 wavevectors, with the long-ranged forces of the Born charges. A mode's diffusivity sums its couplings to the others by the heat flux, and we gave that sum's delta function a Gaussian's standard deviation of 1.1 meV, which is four spacings of the lower half of the modes. The modes have Bose–Einstein statistics, and the structure is frozen at every temperature. Anharmonicity, the long free paths of sound waves, any electrons' heat and a film's interfaces are left out.", "known_error": "It usually reads low, and it failed its check on films. For about 55 bulk oxide glasses at room temperature, it gave a median 0.8 of the measured value, and 0.65 to 1.1 for eight in ten. About a quarter of those were measured as diffusivities, which we multiplied by our own heat capacities. For 19 oxide and nitride films the median was 0.8 too, but that range was 0.5 to 1.6, and it predicted the changes between one laboratory's films no better than assuming none. In–Zn and In–Ga–Zn oxides read 0.45 to 0.75, and no oxide of Hf or Zr could be checked. Other temperatures are nearly unchecked, and the cold values can be much lower still, as Si₃N₄'s was at 100 K.", "at_300_k_w_per_m_k": 0.618, "along_x_y_and_z_at_300_k_w_per_m_k": [0.674, 0.616, 0.564], "by_temperature_w_per_m_k": {"100 K": 0.333, "150 K": 0.44, "200 K": 0.518, "250 K": 0.575, "300 K": 0.618, "400 K": 0.675, "500 K": 0.709, "600 K": 0.73}}, "dielectric_response": {"method": "Perturbation theory in r²SCAN+rVV10 by our DFT code, on a shifted 2×2×2 mesh, with the ions' part from the harmonic modes at Γ. One soft mode can dominate that part in a cell.", "known_error": "These weren't themselves checked against measurements. In 356 oxide cells both constants were a median 2% above those of a method in VASP, whose static constant erred by about 25% against measured oxides. That one was 1.6 to 1.8 times too high for five of nine films with much La or Zr, and only 0.4 to 0.6 of the four highest measured constants, those of Nb₂O₅, SrTa₂O₆, LaLuO₃ and a bismuth borate.", "electronic_dielectric_constant": 4.02, "static_dielectric_constant": 16.8, "mean_born_charges_e": {"Hf": 5.3, "O": -2.36, "Si": 4.0, "Ta": 5.82}}, "run_times": ["r²SCAN+rVV10 relaxation, perturbation theory with a field and Allen–Feldman sums in our DFT code (98 atoms): 579 s on 16 vCPUs (AMD EPYC)."]}